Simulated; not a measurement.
{"formula": "Pd8SnGe2", "space_group": "C2/m", "property": "optical response and colour of a metal", "method": {"name": "r²SCAN", "program": "dft", "known_error": "In our tests on 21 metals, its reflectance near 633 nm missed the measured one by 4 percentage points in the median, but by 19 to 28 in copper, TiN and AuAl₂, and in an earlier test by 38 in VN."}, "notes": ["The spectrum is that of independent particles, without local fields or spin–orbit coupling. The free electrons' damping isn't calculated, but taken as 0.1 eV. The transitions between bands are smeared by 0.1 eV, and their lifetimes, which would smooth peaks and dips, are left out.", "A reflectance is a flat surface's at normal incidence, and the colour is that of its mirror reflection in daylight. They and ε are means over polarisations. The film is free-standing and has that mean ε, and the sunlight is AM1.5G. The sphere is far smaller than the wavelength, and a value for a range is a mean over photon energy.", "The lowest plasmon is taken as the first energy at which ε₁ rises through zero with an ε₂ under 2, or under 5 if that zero is sharp."], "values": {"unscreened_plasma_energy_of_free_electrons_eV": 4.95, "least_unscreened_plasma_energy_over_polarisations_eV": 4.08, "polarisation_of_plasmon_and_onset": "in the direction in which the crystal conducts best", "lowest_plasmon_eV": null, "interband_onset_eV": null, "reflectance_percent": {"450 nm": 51, "550 nm": 55, "633 nm": 58, "650 nm": 59}, "permittivity_at_633_nm": {"ε1": -5.5, "ε2": 16}, "interband_ε2": {"0.5 eV": 82, "0.75 eV": 38, "1 eV": 25, "1.25 eV": 20, "1.5 eV": 21, "2 eV": 16, "3 eV": 9.8, "5 eV": 6.5}, "plasmonic_quality_−ε1/ε2_at_633_nm": 0.34, "colour_CIELAB": {"L*": 79, "a*": 0, "b*": 5, "C*": 5}, "sunlight_absorbed_by_an_opaque_piece_percent": 37, "daylight_through_a_10_nm_film_percent": 28, "width_of_hyperbolic_range_eV": 0.0, "absorption_of_a_small_sphere_in_water_um2_per_um3": {"400 to 700 nm": 21, "700 to 1350 nm": 5.7}, "mean_interband_ε2_from_800_to_2500_nm": 32}, "structure": {"cell": {"a": 14.549, "b": 4.029, "c": 6.294, "beta": 111.43}, "sites": [["Pd", "4i", 0.0958, 0, 0.4715], ["Pd", "4i", 0.1758, 0, 0.9478], ["Pd", "4i", 0.3141, 0, 0.7158], ["Pd", "4i", 0.4672, 0, 0.2466], ["Sn", "2a", 0, 0, 0], ["Ge", "4i", 0.3106, 0, 0.319]], "relaxed_in": "r²SCAN", "starting_structure": "a calculated one from the Alexandria database"}, "ground_state": {"method": "r²SCAN", "program": "dft", "energy_above_hull_meV_per_atom": 34, "magnetic_order": "none"}, "notes_on_the_results": {"notes": ["The free electrons' plasma energy is 4.95 eV (5.4 along c, 5.2 along b and 4.1 perpendicular to the bc plane). The plasmon is given for light polarised in the direction in which the crystal conducts best. That polarisation's ε₁ first rises through zero at 5.44 eV, but with an ε₂ of 5.4 that is too damped to count as a plasmon. That polarisation has no plasmon up to 24 eV.", "For light polarised in the direction in which the crystal conducts best, the ε₂ of the transitions between bands is already over 1 at 0.3 eV, the lowest energy that is looked at, so no onset is given.", "The absorption of a small sphere of it in water has no strong, clear peak between 0.5 and 5 eV, but rises to 65 μm² per μm³ by 5 eV. The sphere's plasmon needs ε₁ near −3.5 and a small ε₂.", "From 5.38 eV to 6.97 eV, ε₁ is negative for one polarisation and positive for another, and that is the widest of several such stretches. But to count as hyperbolic it has to be larger in size than ε₂ in both, and no such range is 0.05 eV wide. Within that stretch it comes nearest at 5.96 eV, where ε is −0.53 + 5.2i nearly perpendicular to the bc plane and 0.55 + 5.4i at 3° from c."]}, "run_times": {"this_property": ["r²SCAN single point with independent-particle optics (11 atoms, 384 k-points, 188 bands, k·p interpolation between the k-points): 90 s on 16 vCPUs (AMD EPYC)."]}}